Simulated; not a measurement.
{"formula": "AsTe2", "space_group": "C2/m", "property": "relaxed structure and formation energy", "method": {"name": "r²SCAN+rVV10", "program": "dft", "known_error": "On layered crystals in our tests, it missed measured formation enthalpies by 0.08 eV per atom and volumes by 1.9% on average. Its competing phases and elements may have used one too. Put on one zero, their energies agreed within 0.13 meV per atom in nine of ten, but about one magnetic run in fifty ended in another state."}, "notes": ["The values with spin–orbit coupling rest on a further run, with no atom moved. All the others leave it out.", "The hull is built from a list of measured and predicted phases of these elements, in the same method. Most of those were relaxed by a learned potential and then loosely by DFT, which in a few left the potential's cell as it was.", "The states at the Fermi level are averaged over about 0.1 eV.", "A label such as Te1 counts that element's sites, in the structure's order.", "The formation energy is relative to grey As and trigonal Te."], "values": {"formation_energy_eV_per_atom": 0.052, "energy_above_hull_meV_per_atom": 58, "cohesive_energy_eV_per_atom": 2.64, "band_gap_eV": 0.0, "states_at_fermi_level_per_eV_per_atom": 0.37, "unenhanced_sommerfeld_coefficient_mJ_per_K2_per_mol_of_atoms": 0.88, "density_g_per_cm3": 6.21, "volume_Å3_per_atom": 29.45, "magnetic_order": "none", "formation_energy_with_spin_orbit_eV_per_atom": 0.051, "band_gap_with_spin_orbit_eV": 0.0, "states_at_fermi_level_with_spin_orbit_per_eV_per_atom": 0.36, "dimensions_of_bonding": 2, "is_polar": false, "nearest_neighbours_Å": {"As–Te": 2.73, "Te–Te": 2.74}, "neighbours": {"As": "6 Te at 2.73 to 3.18 Å", "Te1": "4 As (1 at 2.73, 2 at 2.88 and 1 at 3.18 Å)", "Te2": "1 Te at 2.74 Å and 2 As at 2.95 Å"}, "lowest_mixture_of_other_formulas": [{"formula": "As2Te3", "space_group": "C2/m", "share_of_atoms": 0.833, "formation_energy_eV_per_atom": -0.007, "structure_is_from": "the Materials Project"}, {"formula": "Te", "share_of_atoms": 0.167}], "energy_above_that_mixture_meV_per_atom": 58}, "structure": {"cell": {"a": 15.045, "b": 4.037, "c": 5.909, "beta": 100}, "sites": [["As", "4i", 0.1812, 0, 0.2433], ["Te", "4i", 0.1803, 0, 0.705], ["Te", "4i", 0.4623, 0, 0.7715]], "relaxed_in": "r²SCAN+rVV10", "before_relaxation": {"source": "a calculated one from the Alexandria database", "space_group": "C2/m", "cell": {"a": 15.367, "b": 4.024, "c": 6.023, "beta": 101.25}, "sites": [["As", "4i", 0.1826, 0, 0.2405], ["Te", "4i", 0.1815, 0, 0.7016], ["Te", "4i", 0.4618, 0, 0.7714]]}}, "notes_on_the_results": {"notes": ["DFT reaches this structure both by itself and after a learned potential has taken the relaxation's first steps. No distortion of lower symmetry was looked for, except any that an order of spins or orbitals brings, so the crystal may be unstable against one.", "The strongest bonds, judged by their lengths, form layers, and the shortest contact between those is As–Te at 3.18 Å.", "Another structure of this formula, one built by analogy with a form of AsS₂, in space group P2_1, whose strongest bonds, judged by their lengths, form chains, lies 10 meV per atom below the crystal. That structure has a formation energy of 0.042 eV per atom and 31.0 Å³ per atom, and is listed with 24 atoms in its primitive cell. On its own mesh of k-points, that structure's gap is 0.2 eV in r²SCAN+rVV10 (a full calculation, which looks between those k-points, may find it up to 1 eV narrower, or closed).", "No moments survive from a start with parallel spins."]}, "run_times": {"relaxation_and_ground_state": ["The learned potential PET-MAD, first guess at the structure, which DFT may not use (6 atoms): 13 s on 4 vCPUs (Intel Xeon).", "r²SCAN+rVV10 single point, 3 runs (6 atoms): from 9 s (200 k-points, light settings) to 11 s (64 k-points, spin-polarised) on 4 vCPUs (AMD EPYC), summing to 30 s.", "r²SCAN+rVV10 single point (6 atoms, 200 k-points, spin-polarised, light settings): 7 s on 16 vCPUs (AMD EPYC).", "r²SCAN+rVV10 relaxation, 5 runs (6 atoms): from 8 s (100 k-points, 7 steps) to 38 s (240 k-points, 33 steps) on 16 vCPUs (AMD EPYC), summing to 91 s.", "r²SCAN+rVV10 single point with band energies (6 atoms, 240 k-points, bands at 341 k-points): 11 s on 16 vCPUs (AMD EPYC).", "r²SCAN+rVV10 single point with density of states (6 atoms, 135 k-points, 1,080-point k-mesh for the density of states): 7 s on 16 vCPUs (AMD EPYC).", "r²SCAN+rVV10+SOC single point with density of states (6 atoms, 135 k-points, 1,080-point k-mesh for the density of states): 26 s on 16 vCPUs (AMD EPYC).", "Together these used 41 vCPU-minutes."]}}